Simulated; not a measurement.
{"formula": "BaZrS3", "space_group": "C2/m", "property": "effective masses", "method": {"name": "r²SCAN+rVV10 without spin–orbit coupling or phonons, as the bare bands' conductivity masses, averaged over each edge's carriers at 300 K", "program": "The DFT code and BoltzTraP2 26.3.1"}, "notes": ["A carrier's mass is the harmonic mean over directions.", "The distance to the next band is the least at one k-point, among the states within 0.1 eV of the edge.", "Coordinates of k are in the reciprocal axes of the conventional cell."], "caution": "Some of these results are doubtful; see the notes after them.", "values": {"electron_mass_mₑ": 0.32, "electron_masses_by_direction_mₑ": {"at 13° from the normal to the ab plane": 0.23, "along b": 0.29, "at 13° from a": 0.62}, "electron_density_of_states_mass_mₑ": 0.3, "effective_density_of_conduction_states_at_300_K_per_cm3": 4.1e+18, "conduction_bottom_at": "Γ", "distance_to_the_next_conduction_band_eV": 1.51, "hole_mass_mₑ": 0.72, "hole_masses_by_direction_mₑ": {"along b": 0.29, "at 13° from a": 1.8, "at 13° from the normal to the ab plane": 6.9}, "hole_density_of_states_mass_mₑ": 2.2, "effective_density_of_valence_states_at_300_K_per_cm3": 8.3e+19, "valence_top_at": "near k = (0, 0, 0.19)", "distance_to_the_next_valence_band_eV": 0.03}, "structure": {"cell": {"a": 11.947, "b": 6.866, "c": 6.343, "beta": 100.54}, "sites": [["Ba", "4i", 0.3347, 0, 0.2664], ["Zr", "2a", 0, 0, 0], ["Zr", "2c", 0, 0, 0.5], ["S", "4i", 0.1711, 0, 0.8108], ["S", "8j", 0.0863, 0.2527, 0.2817]], "relaxed_in": "r²SCAN+rVV10", "starting_structure": "a calculated one from the Alexandria database"}, "ground_state": {"method": "r²SCAN+rVV10", "program": "dft", "energy_above_hull_meV_per_atom": 65, "magnetic_order": "none"}, "notes_on_the_results": {"notes": ["With spin–orbit coupling the valence top is at Γ, so the holes' masses may differ from these.", "The gap of these bands, 0.44 eV, is well under HSE06's with spin–orbit coupling, 0.88, so a light band's mass is probably too light.", "The remaining notes are on the crystal's structure and ground state.", "The crystal lies 65 meV per atom above another structure of this formula, one from the Materials Project in space group Pnma.", "In r²SCAN+rVV10, a gap as narrow as this crystal's is often half the real one, or less."], "on_the_method": {"known_error": "These bands' gap is far from HSE06's, which our tests don't cover, and a light band's mass can then be off by a factor of two or more."}}, "run_times": {"this_property": ["r²SCAN+rVV10 single point with band energies, 5 runs (10 atoms, 96 k-points): from 9 s (bands at 67 k-points) to 13 s (bands at 293 k-points) on 16 vCPUs, summing to 55 s.", "r²SCAN+rVV10 single point with band energies (10 atoms, 96 k-points, bands at 1 k-point): 10 s on 4 vCPUs (AMD EPYC).", "BoltzTraP2, band interpolation and Boltzmann transport (10 atoms, 4 bands, 581 irreducible k-points): 5 s on 4 vCPUs (AMD EPYC).", "Together these used 16 vCPU-minutes."]}}